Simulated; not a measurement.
{"formula": "Zr4CoBi", "space_group": "P2_1/m", "property": "magnetic ground state among collinear orders", "method": {"name": "r²SCAN", "program": "dft", "known_error": "On metals of V to Ni other than oxides and halides in our tests, it told rightly whether a magnet has a net moment or is an antiferromagnet in 82 of 96, made strong magnets' net moments 14% too large on average, and gave moments to 13 of 22 that have no magnetic order. Its competing phases and elements may have used any of our builds. Put on one zero, their energies agreed within 0.13 meV per atom in nine of ten, but about one magnetic run in fifty ended in another state."}, "notes": ["The values leave out spin–orbit coupling.", "r²SCAN puts the magnetic metals Cr, Fe and Co too low in energy beside many of their compounds, so one that has been made can seem unstable, most of all where that element is among its competing phases."], "structure": {"cell": {"a": 5.665, "b": 6.173, "c": 7.667, "beta": 97.21}, "sites": [["Zr", "2e", 0.1031, 0.25, 0.0525], ["Zr", "2e", 0.8591, 0.25, 0.6616], ["Zr", "4f", 0.3797, 0.5041, 0.79], ["Co", "2e", 0.6749, 0.25, 0.9505], ["Bi", "2e", 0.2802, 0.25, 0.4395]], "relaxed_in": "r²SCAN", "starting_structure": "a calculated one from the Alexandria database"}, "values": {"magnetic_order": "none", "kind_of_order_is_decided_in_this_method": true, "net_moment_μB_per_formula_unit": 0.0}, "ground_state": {"method": "r²SCAN", "program": "dft", "energy_above_hull_meV_per_atom": 80}, "notes_on_the_results": {"notes": ["No lower state came from starting with parallel or opposed spins."]}}